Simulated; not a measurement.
{"formula": "CaAgIn", "space_group": "Imm2", "property": "plasma frequency and Fermi velocity", "method": {"name": "r²SCAN", "program": "The DFT code and BoltzTraP2 26.3.1", "known_error": "In our tests on 28 metals, its plasma frequencies missed the measured ones by 13% in the median and were mostly too high, most of all in the magnets Fe and FeSn, at 1.7 and 2.6 times the measured."}, "notes": ["BoltzTraP2 interpolated the bands from 662 irreducible k-points. The sums over the Fermi surface are at 300 K, without spin–orbit coupling. The plasma frequency is Drude's, unscreened. All electrons are taken to have one mean free path λ, which isn't calculated. Correlations that make electrons heavier are left out."], "structure": {"cell": {"a": 4.832, "b": 7.577, "c": 8.174}, "sites": [["Ca", "2a", 0, 0, 0], ["Ca", "2b", 0, 0.5, 0.0939], ["Ag", "4d", 0, 0.1992, 0.3808], ["In", "4d", 0, 0.3025, 0.7099]], "relaxed_in": "r²SCAN", "starting_structure": "a calculated one from the Open Quantum Materials Database"}, "values": {"plasma_frequency_eV": 4.05, "rms_fermi_velocity_1e5_m_per_s": 5.61, "resistivity_times_mean_free_path_1e-16_ohm_m2": 19.5, "lowest_plasma_frequency_eV": 3.09, "highest_plasma_frequency_eV": 4.77, "resistivity_times_mean_free_path_along_best_axis_1e-16_ohm_m2": 16.1, "resistivity_times_mean_free_path_along_worst_axis_1e-16_ohm_m2": 27.1}, "ground_state": {"method": "r²SCAN", "program": "dft", "energy_above_hull_meV_per_atom": 0, "magnetic_order": "none"}, "notes_on_the_results": {"notes": ["The plasma frequency is 4.77 eV along a, 4.11 along c and 3.09 along b, with a root mean square of 4.05. On their own k-mesh, these sums have 0.50 states per eV and atom at the Fermi level.", "The resistivity times λ is 16.1 × 10⁻¹⁶ Ω m² along a, 18.1 along c and 27.1 along b, with a harmonic mean of 19.5."]}, "run_times": {"this_property": ["r²SCAN single point with band energies (6 atoms, 320 k-points, bands at 106 k-points): 29 s on 4 vCPUs (AMD EPYC).", "r²SCAN single point with band energies, 4 runs (6 atoms, 320 k-points): from 13 s (bands at 231 k-points) to 19 s (bands at 320 k-points) on 16 vCPUs (AMD EPYC), summing to 67 s.", "BoltzTraP2, band interpolation and Boltzmann transport, 3 runs (6 atoms): from 7 s (4 bands, 106 irreducible k-points) to 14 s (5 bands, 662 irreducible k-points) on 4 vCPUs (AMD EPYC), summing to 28 s.", "Together these used 22 vCPU-minutes."]}}